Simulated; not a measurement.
{"formula": "Mn2TiO6", "space_group": "C2/m", "property": "magnetocrystalline anisotropy and orbital moments", "method": {"name": "r²SCAN with spin–orbit coupling, in the projected form, by second variation", "program": "dft", "known_error": "On insulators with first-row d³ or high-spin d⁵ ions in our tests, it missed the measured anisotropy by up to 0.35 meV per magnetic atom. On eight of those in the DFT code, second variation missed by up to 0.13 meV, which was half of that crystal's measured value, and gave the wrong sign for one with a tiny anisotropy. r²SCAN has no unique form for spins that can tilt. On 60 random magnets with small cells, in the DFT code but with older PAW data and coarser k-meshes, the spin–orbit part in its multicollinear form, which we trust less, differed from the projected form's by a median of 21%, and had the other sign for 6. In the projected form, second variation came within 10% of self-consistent runs for 56 of the 58 of those that had both."}, "notes": ["Spin–orbit coupling is added to the collinear state by second variation. In r²SCAN the spin moments within atomic spheres are Mn ±2.57 μB. This calculation leaves out the U, so its moments and gap differ from the ground state's. Without spin–orbit coupling, and on a rough k-mesh, the gap is about 2.3 eV.", "The anisotropy is for 0 K, and includes the dipolar energy. We haven't tested the orbital moments against measurements.", "The remaining notes are on the crystal's structure and ground state.", "In our tests on oxides, the gap in r²SCAN with a U missed measured ones by 0.5 eV on average, and was about as often too wide as too narrow.", "r²SCAN+U+rVV10 can choose the wrong magnetic order, or give one to a crystal that really has none."], "caution": "The crystal's structure or ground state is in some doubt; see the notes after the results.", "values": {"anisotropy_constant_MJ_per_m3": 0.43, "anisotropy_energy_meV_per_magnetic_atom": 0.13, "easy_axis": "[−0.27 0 1]", "hard_axis": "[203]", "direction_is_clear_of_the_known_error": false, "orbital_moments_μB": {"spins along [−0.27 0 1]": {"Mn": -0.014}, "spins along b": {"Mn": -0.011}}}, "structure": {"cell": {"a": 12.146, "b": 2.91, "c": 5.54, "beta": 99.06}, "sites": [["Mn", "4i", 0.3321, 0, 0.6638], ["Ti", "2a", 0, 0, 0], ["O", "4i", 0.1629, 0, 0.1111], ["O", "4i", 0.1751, 0, 0.5639], ["O", "4i", 0.4897, 0, 0.7636]], "relaxed_in": "r²SCAN+U+rVV10 (U = 1.7 eV on Mn and 1.4 eV on Ti)", "starting_structure": "a calculated one from the Alexandria database"}, "ground_state": {"method": "r²SCAN+U+rVV10", "program": "dft", "energy_above_hull_meV_per_atom": 128, "magnetic_order": "antiferromagnetic"}, "notes_on_the_results": {"notes": ["In the calculated order, spins are parallel out to 2.91 Å, and opposed in 1/3 of the Mn–Mn pairs at 4.72 Å and in none at 5.02 Å. The real crystal's pattern can be another.", "The easiest direction comes out as [−0.27 0 1]. Spins along b cost 0.130 meV per magnetic atom more, and along [203], the hardest, 0.170. The barrier between the first two is K = 0.43 MJ/m³. In our tests on insulators semilocal functionals have missed by as much as this K, so which direction is easiest is in some doubt.", "In meV per magnetic atom, the energy along b less that along [−0.27 0 1] is made of +0.205 from spin–orbit coupling in second variation and −0.074 from the dipolar fields between the atoms (without a sample's shape). Half the change in each element's spin–orbit energy is Mn +0.201, Ti −0.001, O +0.006. That splits what two elements cause together equally between them, and would add up to the first part if second order were exact.", "Orbital moments are means over a site's atoms, projected on orthogonalised (Löwdin) atomic orbitals, in second variation, and positive where parallel to the atom's spin.", "The dipolar part is summed over the spin density of the run without spin–orbit coupling. It leaves out each atom's field on itself, taking an atom to be all the points that lie nearest to it. With touching spheres as the atoms, it would be −0.065 meV per magnetic atom, in place of −0.074.", "In its projected form, r²SCAN sees the spin density only along the direction that is being tested, so a tilt of the spins away from that direction has no exchange field.", "The finest k-mesh has 384 points, with a smearing of 0.05 eV. The directions are compared by their free energies at that smearing. The PAW data and the cutoff, of 594 eV, are the defaults of the DFT code.", "The remaining notes are on the crystal's structure and ground state.", "Another structure of this formula, one from OQMD in space group P-31m, lies 103 meV per atom below the crystal."]}, "run_times": {"this_property": ["r²SCAN single point (18 atoms, 48 k-points, spin-polarised): 24 s on 4 vCPUs (Intel Xeon).", "NumPy and SciPy, dipolar sum over the spin density: 12 s on 4 vCPUs (Intel Xeon).", "r²SCAN single point with force-theorem magnetic anisotropy, continued from the converged state, 2 runs (18 atoms, 48 k-points, spin-polarised): 60 s and 3.0 min (384-point k-mesh for the non-self-consistent bands) on 4 vCPUs (Intel Xeon).", "Together these used 18 vCPU-minutes."]}}